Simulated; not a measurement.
{"formula": "Ti2Ni2Ir2ZnAl", "space_group": "P-4m2", "property": "Bader charges", "method": {"name": "r²SCAN, with Bader's analysis of the density", "program": "our DFT code", "known_error": "In our tests on over 100 crystals, our DFT code's and VASP's mean charges of an element differed by 0.01 e in the median, and by about 0.3 e at most, in perchlorates, where our DFT code's match a calculation with all the electrons."}, "notes": ["A Bader charge is not an oxidation state: in a salt it's usually smaller, and in an alloy it also counts how the atoms share the space.", "Our own script averages the atoms' charges, and gives any maximum of the density on a bond between two like atoms of a non-metal or metalloid to those atoms.", "Electrons between the atoms, as in an electride, count as an atom's unless the density has a maximum there.", "The values leave out spin–orbit coupling."], "caution": "The crystal's structure or ground state is in some doubt; see the notes after the results.", "structure": {"cell": {"a": 3.962, "c": 6.818}, "sites": [["Ti", "1a", 0, 0, 0], ["Ti", "1c", 0.5, 0.5, 0.5], ["Ni", "2g", 0, 0.5, 0.2488], ["Ir", "2g", 0, 0.5, 0.7437], ["Zn", "1b", 0.5, 0.5, 0], ["Al", "1d", 0, 0, 0.5]], "relaxed_in": "r²SCAN", "starting_structure": "a calculated one from the Open Quantum Materials Database"}, "values": {"mean_charges_e": {"Ti": 1.5, "Ni": -0.49, "Ir": -2.09, "Zn": 0.22, "Al": 1.92}, "mean_basin_volumes_Å3": {"Ti": 9.0, "Ni": 13.3, "Ir": 22.7, "Zn": 11.4, "Al": 5.7}}, "ground_state": {"method": "r²SCAN", "program": "our DFT code", "energy_above_hull_meV_per_atom": 11, "magnetic_order": "none"}, "notes_on_the_results": {"notes": ["The remaining notes are on the crystal's structure and ground state.", "The crystal's relaxation moved far from the starting structure."]}, "run_times": {"this_property": ["Our DFT code, r²SCAN single point with Bader charges (8 atoms, 810 k-points): 41 s on 4 vCPUs (AMD EPYC)."]}}